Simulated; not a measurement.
{"formula": "Mg3ZnO4", "space_group": "Cm", "property": "point defect", "of": {"defect": "Mg on Zn's site"}, "method": {"name": "HSE06 supercell at one k-point, with the atoms held where r²SCAN left them after a search in PBEsol, and corrected for its size", "program": "VASP 6.6.1, with our DFT code for the band gap and the permittivities, and pydefect 0.10.1 for the correction", "known_error": "This sort of defect wasn't checked systematically, but donors' levels deeper than 0.1 eV were 0.3 eV from measured ones on average, and anion vacancies' 0.5 eV."}, "notes": ["Charges from +2 to −2 were calculated, in a supercell of 72 atoms whose images lie 9.8 Å apart. There, at one mean-value k-point, away from Γ, VASP relaxed 15 defect structures with PBEsol, and then, with r²SCAN, the best at each charge that the defect held. A relaxation stops, often at its first step in the second functional, once it is predicted to gain under 4 meV more in the first or 8 meV in the second, and that gain is counted. One that runs out of steps may have up to 50 meV left. The size correction (after Kumagai and Oba) uses a static permittivity of 5.9 to 7.2 by axis.", "An electron that might trap itself beside it wasn't sought. Only the nearest neighbours are listed, so longer bonds may be left out.", "The remaining notes are on the crystal's structure and ground state.", "The gap in r²SCAN is typically 20 to 30% too narrow, by our tests."], "caution": "Some of these results are doubtful; see the notes after them.", "structure": {"cell": {"a": 11.656, "b": 3.274, "c": 5.655, "beta": 119}, "sites": [["Mg", "2a", 0, 0, 0], ["Mg", "2a", 0.2488, 0, 0.915], ["Mg", "2a", 0.498, 0, 0.5028], ["Zn", "2a", 0.7461, 0, 0.4172], ["O", "2a", 0.0554, 0, 0.723], ["O", "2a", 0.3032, 0, 0.3046], ["O", "2a", 0.5503, 0, 0.2197], ["O", "2a", 0.8053, 0, 0.8086]], "relaxed_in": "r²SCAN", "starting_structure": "an ordered model of a disordered alloy, made by putting other elements into a structure from the Materials Project or the Crystallography Open Database and relaxing it with the learned potential PET-OMat"}, "values": {"host_band_gap_eV": 4.32, "stable_charges": [0], "further_charges_may_be_stable": true, "transition_levels": []}, "ground_state": {"method": "r²SCAN", "program": "our DFT code", "energy_above_hull_meV_per_atom": 82, "magnetic_order": "none"}, "notes_on_the_results": {"notes": ["VASP then ran HSE06 on two of the defect's structures and on the perfect cell, with the atoms held. Those are the states that were stable in r²SCAN or might become so, and the hybrid hasn't tested any other charge. The valence-band top is the perfect cell's highest level, moved by r²SCAN's step from its k-point to the true top, and the gap of 4.3 eV is HSE06's by our DFT code.", "The study in r²SCAN has these doubts. A hole traps itself beside it by 0.17 eV, and in the perfect crystal by 0.32 eV, so the defect hardly binds it, and the energy and levels at a charge of +1 aren't counted. The hybrid ran only on its structures, so a level beside a charge of +1 isn't settled here either.", "The defect is neutral at every Fermi level, with no level found in the gap. No positive state was found to be stable in the gap. No negative state was found to be stable in the gap.", "Counting from the valence-band top, the study from r²SCAN's energies, in the same gap, has (+1/0) at 0.17 eV. That study's energy at a charge of +1 isn't plain r²SCAN's, whose self-interaction tends to spread a carrier. The trapped hole's energy is taken from its orbital, as calculated in the same structure without that carrier. Not all of that study's levels are settled.", "At a charge of 0, it has 4 O at 1.98 Å, where Zn had 4 O at 1.99 Å.", "HSE06 often makes so wide a gap too narrow, by a few tenths of an eV or, in the widest, by over 2 eV, so levels may lie further from one edge or both than is given, and one just inside the true gap may be missed.", "The remaining notes are on the crystal's structure and ground state.", "Another structure of this formula, one from the Materials Project in space group Pm-3m, lies 60 meV per atom below the crystal."]}, "run_times": {"this_property": ["Our DFT code, r²SCAN single point (8 atoms, 96 k-points): 5 s on 4 vCPUs (AMD EPYC).", "Our DFT code, HSE06 single point (8 atoms, 48 k-points): 14 s on 16 vCPUs (AMD EPYC).", "Our DFT code, r²SCAN single point with band energies (8 atoms, 225 k-points, bands at 4 k-points): 7 s on 4 vCPUs (AMD EPYC).", "Our DFT code, r²SCAN DFPT Γ-point phonons, permittivity and Born charges with their ground state (8 atoms, 96 k-points, further k-points of its own for the field's response): 18 s on 16 vCPUs (Intel Xeon).", "pydefect, finite-size charge corrections, 17 runs: 2 to 3 s each on 4 vCPUs, summing to 39 s.", "Its runs, timed or not, include those on the perfect crystal, and the semilocal search for the defect's structures."]}}